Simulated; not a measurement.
{"material": "Zn(0001) on Sr-ended SrVO₃(001) (cubic perovskite structure)", "family": "metal films on metallic oxides", "design": {"metal": "Zn(0001)", "substrate": "SrVO3(001):Sr"}, "interface": "Zn(0001) on Sr-ended SrVO₃(001) (cubic perovskite structure)", "metal_structure": "hcp", "model": "A clean film on a clean face, at 0 K. It is strained to a common cell with at least six of its atoms to a layer, and never to a smaller one or a multiple of that, even where the two lattices match, so it usually meets the face at many different sites. The work of adhesion is the work to part them, or twice the metal's surface energy if that is less. The contact angle follows from it by the Young–Dupré equation.", "method": "r²SCAN+rVV10 with PAW at 450 eV, in the DFT code. The learned potential PET-MAD searched for the face's reconstruction and the film's placing, and DFT relaxed the lowest that it found, with the ceramic's lower half held and the film's outer layers rigid. There is no dipole correction. Each material's crystal and surface energy, and an insulator's band edges, were calculated once beforehand, and aren't among this design's timed runs.", "check_against_measurements": {"summary": "No measurement of wetting was found for these crystals, so the values are unchecked. On insulating oxides and halides, the same method's changes were 0.73 J/m² off, against 0.84 for predicting none.", "properties": {}}, "warnings": ["This face's ending names its highest atoms, or an ionic crystal's highest cation, which needn't make up its whole outer plane."], "caution": "Some of these results are doubtful; see the notes after them.", "work_of_adhesion_J_per_m2": 0.8, "work_to_part_J_per_m2": 0.8, "work_to_part_before_sides_relax_J_per_m2": 1.13, "work_to_part_by_PET_MAD_J_per_m2": 0.6, "contact_angle_degrees": 68, "metal_surface_energy_J_per_m2": 0.58, "ceramic_surface_energy_mean_of_both_faces_J_per_m2": 1.51, "first_layer_above_highest_ceramic_atom_angstrom": 2.87, "first_layer_to_nearest_ceramic_atom": {"Zn–Sr": {"least_angstrom": 3.25, "mean_angstrom": 3.44}, "Zn–O": {"least_angstrom": 2.11, "mean_angstrom": 3.35}, "Zn–V": {"least_angstrom": 4.13, "mean_angstrom": 5.07}}, "in_the_top_angstrom_of_a_cell_of_the_bare_face": "1 O and 1 Sr", "area_angstrom2": 72.9, "film_principal_strains": [0.0314, -0.0076], "angle_as_laid_between_film_shortest_in_plane_bond_and_face_shortest_repeat_degrees": 14.0, "k_mesh": [5, 2, 1], "crystals": ["SrVO₃ is indexed in Pm-3m, with a = 3.818 Å, as DFT relaxed it. It started from the Crystallography Open Database's entry 1512117, which PET-MAD relaxed first."], "structure_relaxed_by_PET_MAD": {"cell_angstrom": [[3.818, 3.818, 0.0], [-11.453, 7.636, 0.0], [0.0, 0.0, 30.674]], "elements": ["Sr", "Sr", "Sr", "Sr", "Sr", "O", "O", "O", "O", "O", "V", "V", "V", "V", "V", "O", "O", "O", "O", "O", "O", "O", "O", "O", "O", "Sr", "Sr", "Sr", "Sr", "Sr", "O", "O", "O", "O", "O", "V", "V", "V", "V", "V", "O", "O", "O", "O", "O", "O", "O", "O", "O", "O", "Sr", "Sr", "Sr", "Sr", "Sr", "O", "O", "O", "O", "O", "V", "V", "V", "V", "V", "O", "O", "O", "O", "O", "O", "O", "O", "O", "O", "Zn", "Zn", "Zn", "Zn", "Zn", "Zn", "Zn", "Zn", "Zn", "Zn", "Zn", "Zn", "Zn", "Zn", "Zn", "Zn", "Zn", "Zn", "Zn", "Zn", "Zn", "Zn", "Zn", "Zn", "Zn", "Zn", "Zn", "Zn", "Zn", "Zn", "Zn", "Zn", "Zn", "Zn", "Zn", "Zn", "Zn", "Zn", "Zn", "Zn", "Zn", "Zn", "Zn", "Zn", "Zn", "Zn", "Zn", "Zn"], "positions_angstrom": [[-7.646, 7.646, 15.008], [-3.813, 3.813, 15.022], [-3.829, 7.646, 15.023], [-7.633, 11.449, 14.917], [0.008, 3.81, 15.011], [-5.71, 5.711, 15.004], [-1.865, 1.865, 15.161], [-1.929, 5.749, 15.006], [-5.768, 9.586, 15.162], [-9.54, 9.541, 14.97], [-5.728, 5.728, 13.197], [-1.909, 1.909, 13.135], [-1.911, 5.729, 13.199], [-5.728, 9.546, 13.126], [-9.546, 9.546, 13.17], [-7.648, 5.727, 13.179], [0.013, 5.728, 13.185], [-3.817, 5.726, 13.13], [-7.625, 9.542, 13.128], [-0.008, 1.912, 13.133], [-5.726, 7.648, 13.179], [-1.908, 3.806, 13.185], [-5.727, 3.819, 13.13], [-9.542, 7.626, 13.129], [1.906, 3.826, 13.132], [-7.632, 7.632, 11.2], [-3.829, 3.828, 11.212], [-3.807, 7.624, 11.21], [-0.003, 0.002, 11.19], [-0.006, 3.823, 11.202], [-5.739, 5.739, 11.235], [-1.918, 1.918, 11.246], [-1.896, 5.714, 11.236], [-5.717, 9.535, 11.244], [1.909, 1.909, 11.222], [-5.727, 5.727, 9.314], [-1.909, 1.909, 9.314], [-1.909, 5.727, 9.314], [-5.727, 9.545, 9.314], [1.909, 1.909, 9.314], [-7.636, 5.727, 9.314], [0.0, 5.727, 9.314], [-3.818, 5.727, 9.314], [-7.636, 9.545, 9.314], [0.0, 1.909, 9.314], [-5.727, 7.636, 9.314], [-1.909, 3.818, 9.314], [-5.727, 3.818, 9.314], [-9.545, 7.636, 9.314], [1.909, 3.818, 9.314], [-7.633, 7.635, 7.322], [-3.815, 3.817, 7.322], [-3.815, 7.635, 7.322], [-11.451, 7.635, 7.322], [0.003, 3.817, 7.322], [-5.725, 5.724, 7.396], [-1.907, 1.906, 7.396], [-1.907, 5.724, 7.396], [-5.725, 9.542, 7.396], [-9.543, 9.542, 7.396], [-5.725, 5.73, 5.61], [-1.907, 1.912, 5.61], [-1.907, 5.73, 5.61], [-5.725, 9.548, 5.61], [1.911, 1.912, 5.61], [-7.63, 5.73, 5.5], [0.006, 5.73, 5.5], [-3.812, 5.73, 5.5], [-7.63, 9.548, 5.5], [0.006, 1.912, 5.5], [-5.715, 7.629, 5.5], [-1.897, 3.811, 5.5], [-5.715, 3.811, 5.5], [-9.533, 7.629, 5.5], [1.92, 3.811, 5.5], [-6.705, 12.371, 18.068], [-4.152, 11.782, 18.234], [-8.555, 10.52, 18.07], [-5.936, 9.754, 17.225], [-3.526, 9.235, 18.192], [-0.964, 8.596, 18.206], [1.61, 7.917, 18.194], [-1.604, 11.158, 18.194], [-2.845, 6.659, 18.197], [-0.286, 6.021, 18.192], [-9.317, 13.137, 17.231], [-7.3, 14.931, 18.234], [-8.154, 11.971, 20.434], [-5.638, 11.325, 20.466], [-6.242, 13.876, 20.421], [-7.509, 9.454, 20.464], [-4.997, 8.815, 20.484], [-2.434, 8.159, 20.509], [0.132, 7.502, 20.509], [-3.088, 10.722, 20.482], [-0.525, 10.068, 20.508], [-1.779, 5.595, 20.482], [-10.662, 12.605, 20.492], [-8.789, 14.478, 20.491], [-6.672, 12.392, 22.804], [-4.126, 11.756, 22.804], [-8.581, 10.484, 22.804], [-6.035, 9.847, 22.804], [-3.49, 9.211, 22.804], [-0.945, 8.575, 22.804], [1.6, 7.938, 22.804], [-1.581, 11.12, 22.804], [-2.854, 6.666, 22.804], [-0.309, 6.03, 22.804], [-9.217, 13.029, 22.804], [-7.308, 14.938, 22.804], [-8.156, 11.968, 25.174], [-5.611, 11.332, 25.174], [-6.248, 13.877, 25.174], [-7.52, 9.423, 25.174], [-4.975, 8.787, 25.174], [-2.43, 8.15, 25.174], [0.116, 7.514, 25.174], [-3.066, 10.696, 25.174], [-0.521, 10.059, 25.174], [-1.793, 5.605, 25.174], [-10.702, 12.605, 25.174], [-8.793, 14.514, 25.174]]}, "structure_relaxed_by_DFT": {"cell_angstrom": [[3.818, 3.818, 0.0], [-11.453, 7.636, 0.0], [0.0, 0.0, 30.674]], "elements": ["Sr", "Sr", "Sr", "Sr", "Sr", "O", "O", "O", "O", "O", "V", "V", "V", "V", "V", "O", "O", "O", "O", "O", "O", "O", "O", "O", "O", "Sr", "Sr", "Sr", "Sr", "Sr", "O", "O", "O", "O", "O", "V", "V", "V", "V", "V", "O", "O", "O", "O", "O", "O", "O", "O", "O", "O", "Sr", "Sr", "Sr", "Sr", "Sr", "O", "O", "O", "O", "O", "V", "V", "V", "V", "V", "O", "O", "O", "O", "O", "O", "O", "O", "O", "O", "Zn", "Zn", "Zn", "Zn", "Zn", "Zn", "Zn", "Zn", "Zn", "Zn", "Zn", "Zn", "Zn", "Zn", "Zn", "Zn", "Zn", "Zn", "Zn", "Zn", "Zn", "Zn", "Zn", "Zn", "Zn", "Zn", "Zn", "Zn", "Zn", "Zn", "Zn", "Zn", "Zn", "Zn", "Zn", "Zn", "Zn", "Zn", "Zn", "Zn", "Zn", "Zn", "Zn", "Zn", "Zn", "Zn", "Zn", "Zn"], "positions_angstrom": [[-7.645, 7.643, 14.974], [-3.812, 3.81, 14.998], [-3.825, 7.64, 14.998], [-7.635, 11.45, 14.905], [0.008, 3.806, 14.976], [-5.705, 5.704, 14.989], [-1.867, 1.864, 15.145], [-1.932, 5.748, 14.99], [-5.763, 9.579, 15.144], [-9.545, 9.543, 14.966], [-5.724, 5.722, 13.186], [-1.908, 1.906, 13.118], [-1.912, 5.728, 13.186], [-5.727, 9.543, 13.118], [-9.545, 9.543, 13.166], [-7.646, 5.726, 13.17], [0.011, 5.724, 13.172], [-3.818, 5.725, 13.118], [-7.629, 9.541, 13.125], [-0.006, 1.908, 13.124], [-5.728, 7.645, 13.17], [-1.908, 3.805, 13.172], [-5.727, 3.816, 13.119], [-9.542, 7.628, 13.125], [1.907, 3.822, 13.124], [-7.632, 7.631, 11.2], [-3.829, 3.828, 11.207], [-3.806, 7.623, 11.207], [0.0, -0.001, 11.189], [-0.004, 3.821, 11.2], [-5.739, 5.738, 11.229], [-1.918, 1.917, 11.248], [-1.897, 5.714, 11.23], [-5.718, 9.535, 11.247], [1.909, 1.908, 11.215], [-5.727, 5.727, 9.314], [-1.909, 1.909, 9.314], [-1.909, 5.727, 9.314], [-5.727, 9.545, 9.314], [1.909, 1.909, 9.314], [-7.636, 5.727, 9.314], [0.0, 5.727, 9.314], [-3.818, 5.727, 9.314], [-7.636, 9.545, 9.314], [0.0, 1.909, 9.314], [-5.727, 7.636, 9.314], [-1.909, 3.818, 9.314], [-5.727, 3.818, 9.314], [-9.545, 7.636, 9.314], [1.909, 3.818, 9.314], [-7.633, 7.635, 7.322], [-3.815, 3.817, 7.322], [-3.815, 7.635, 7.322], [-11.451, 7.635, 7.322], [0.003, 3.817, 7.322], [-5.725, 5.724, 7.396], [-1.907, 1.906, 7.396], [-1.907, 5.724, 7.396], [-5.725, 9.542, 7.396], [-9.543, 9.542, 7.396], [-5.725, 5.73, 5.61], [-1.907, 1.912, 5.61], [-1.907, 5.73, 5.61], [-5.725, 9.548, 5.61], [1.911, 1.912, 5.61], [-7.63, 5.73, 5.5], [0.006, 5.73, 5.5], [-3.812, 5.73, 5.5], [-7.63, 9.548, 5.5], [0.006, 1.912, 5.5], [-5.715, 7.629, 5.5], [-1.897, 3.811, 5.5], [-5.715, 3.811, 5.5], [-9.533, 7.629, 5.5], [1.92, 3.811, 5.5], [-6.7, 12.36, 18.073], [-4.149, 11.775, 18.195], [-8.555, 10.512, 18.072], [-5.94, 9.757, 17.236], [-3.519, 9.224, 18.187], [-0.966, 8.591, 18.196], [1.608, 7.915, 18.19], [-1.598, 11.151, 18.188], [-2.843, 6.656, 18.182], [-0.288, 6.017, 18.188], [-9.323, 13.132, 17.238], [-7.298, 14.925, 18.195], [-8.152, 11.967, 20.392], [-5.634, 11.327, 20.429], [-6.24, 13.872, 20.405], [-7.511, 9.451, 20.426], [-4.997, 8.815, 20.442], [-2.435, 8.157, 20.478], [0.132, 7.499, 20.462], [-3.087, 10.719, 20.443], [-0.524, 10.07, 20.472], [-1.778, 5.593, 20.458], [-10.663, 12.601, 20.445], [-8.786, 14.477, 20.443], [-6.675, 12.399, 22.731], [-4.13, 11.762, 22.731], [-8.584, 10.49, 22.731], [-6.038, 9.854, 22.731], [-3.493, 9.217, 22.731], [-0.948, 8.581, 22.731], [1.597, 7.945, 22.731], [-1.584, 11.126, 22.731], [-2.857, 6.672, 22.731], [-0.312, 6.036, 22.731], [-9.22, 13.035, 22.731], [-7.311, 14.944, 22.731], [-8.159, 11.974, 25.101], [-5.614, 11.338, 25.101], [-6.251, 13.884, 25.101], [-7.523, 9.429, 25.101], [-4.978, 8.793, 25.101], [-2.433, 8.157, 25.101], [0.112, 7.52, 25.101], [-3.069, 10.702, 25.101], [-0.524, 10.066, 25.101], [-1.796, 5.612, 25.101], [-10.705, 12.611, 25.101], [-8.796, 14.52, 25.101]]}, "notes_on_the_results": {"known_limit": "There is no Hubbard U, and no spin unless the metal is a magnet, so the oxide's metal ions at the cut face may be poorly described. "}, "run_times": ["search of a film's placings with PET-MAD (123 atoms): 150 s on 16 vCPUs (AMD EPYC).", "r²SCAN+rVV10 relaxation of a slab, 5 runs (48 to 123 atoms): 55 to 231 s each on 16 vCPUs (AMD EPYC)."]}